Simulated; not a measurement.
{"step": "HCHO* → CH2* + O*", "covered_by": "Si*, 18 in the cell, or 16.1 a nm²", "face": "CoSi₂(111)", "about": "Part of a network of reactions for the thermal atomic layer deposition of CoSi2 on itself. The slab was cut from the crystal at rev-vdW-DF2's lattice (a = 5.349 Å), and is 10.7 Å thick, with its lowest 50% of atoms held and Si outermost. In rev-vdW-DF2 it had the lowest surface energy of 18 endings of 9 low-index faces that aren't polar, each in its smallest cell, at chemical potentials midway between those of the film's equilibria with its two neighbouring solids. In rev-vdW-DF2's tests of this slab with Cl, CO and an adatom, a finer k-mesh than the energies' moved an energy of adsorption by up to 0.02 eV (1.6%), a wider cell (where the site was the same) by 0.01 eV (1.2%), and more held layers by 0.09 eV (7.5%), where the percentages are of those energies' mean size.", "method": "Plane-wave PAW DFT in our DFT code. rev-vdW-DF2 made the structures and vibrations, from starts that learned potentials proposed, and r²SCAN+rVV10, optB88-vdW and RPBE are single points on those structures. optB88-vdW is close kin to rev-vdW-DF2, so their agreement shows little. RPBE has no dispersion, so it binds large fragments too weakly, to the slab and to each other. A star marks what is adsorbed. Energies are electronic, with no zero-point energy unless they say so. PET-MAD ran with D3 dispersion. The slab is Co36Si72, with its lowest 54 atoms held, in a cell of 1.12 nm² by 30 Å, with a dipole correction. Its k-mesh is 2×2 shifted for structures and 3×3 shifted for energies, which are extrapolated from a Gaussian smearing of 0.2 eV. Each energy had a search for lower electronic states. rev-vdW-DF2's also tested for a magnet, and the other methods have spin only where it found one. In a bond or a structure the slab's atoms are marked (s) and the layer's (l), and z is from the slab's highest atom under the layer alone. Atoms count as bonded within 1.22 times the sum of their covalent radii plus 0.1 Å, and hollows of different stacking aren't told apart. Wavenumbers are with the slab held still, so by the reduced mass the stretch of a bond to one of its atoms is too low, by up to about half where that atom is much the lighter. The layer is held still too, so the stretch of a heavy atom's bond to one of its light atoms can be several times too low. The layer serves as the surface. Its atoms stay near their places in the lowest arrangement found in which all touch the slab, and none of the slab's moves by over about 1.8 Å. Each energy is taken against that layer alone. Whatever the equation names is added to the whole layer. Whether such a layer would form, or last at a process's temperature, isn't tested here. Each reactant and product is at its lowest found, in a cell of its own with the whole layer.", "the_layer_alone_in_rev-vdW-DF2": {"copies_by_their_bonds": {"Si to 1 Si": 9, "Si to 1 Co and 3 Si": 9}, "contacts_of_bonding_length_between_copies": {"Si–Si": 27}}, "search": "The learned potential PET-MAD began 18 scans and 40 guesses with the bonds half made, and refined the lowest. DFT tried 2 of its lowest paths, and a lower one may exist. Moves between sites are taken to be faster than the step.", "known_errors": ["Against 15 barriers of small molecules on Ru, Rh, Ir and NiAl, derived from measurements (three are those of functionals that match molecular beams, one of them RPBE), the mean absolute error was 0.41 eV (46% of the mean size) in rev-vdW-DF2, 0.50 (55%) in r²SCAN+rVV10, 0.35 (39%) in optB88-vdW and 0.16 (18%) in RPBE. On average rev-vdW-DF2 put the 7 from the gas 0.56 eV (77%) too low, the 5 splittings on the surface 0.29 eV (31%) too low and the 3 recombinations 0.28 eV (22%) too high. In rev-vdW-DF2, 29 differences between them of over 0.2 eV (0.87 on average) were 58% off, and 86% had the right sign. So rev-vdW-DF2 missed our pass mark (0.2 eV and 25%, with differences under 50% off and 85% right in sign). RPBE met it. Trends between faces are barely tested. No measured case had a halogen, a precursor or a large ligand, or was on Mo or a silicide.", "That check is of clean faces. Among spectators only two values were checked, water's binding among O on Ru and CO's barrier to burning among O on Rh (with 0.44 of a layer, against the measured 0.5), and the mean absolute error was 0.18 eV (20% of the mean size) in rev-vdW-DF2, 0.33 (37%) in r²SCAN+rVV10, 0.18 (21%) in optB88-vdW and 0.27 (30%) in RPBE. These are too few for a pass.", "A lower arrangement may exist. A fragment that is no step's reactant has seldom had such a start.", "Of 161 random states and tops on covered faces, a search twice as long from another seed found one lower by over 0.1 eV for 29 (18%), by 1.12 eV at most, and only a higher one for 25. It found one for 1 of the 2 that had none.", "In 14 random cases with no spin in the narrower cells, VASP's r²SCAN+rVV10 gave the saddles' heights over their two ends within 0.008 eV of this program's on average (1.0% of their mean size), and 0.04 eV at worst."], "outcome": "The top is a saddle that was converged on DFT's forces, with a negative curvature along its mode. DFT relaxations from its two sides gave the structures before and after it. Those could stop at 0.05 eV/Å, so either may be a shelf and no true minimum.", "top_above_the_reactants_eV": {"covered": {"rev-vdW-DF2": 1.25, "r²SCAN+rVV10": 1.28, "optB88-vdW": 1.16, "RPBE": 1.16, "range": "0.12 eV, 10% of their mean size (0.12 eV without RPBE)"}, "clean": {"rev-vdW-DF2": 0.53, "r²SCAN+rVV10": 0.54, "optB88-vdW": 0.54, "RPBE": 0.54}}, "top_above_the_free_molecule_eV": {"covered": {"rev-vdW-DF2": -0.23, "r²SCAN+rVV10": -0.49, "optB88-vdW": -0.35, "RPBE": 0.27, "range": "0.76 eV, 227% of their mean size (0.26 eV without RPBE)", "signs": "differ, but only by RPBE's"}, "clean": {"rev-vdW-DF2": -0.69, "r²SCAN+rVV10": -0.95, "optB88-vdW": -0.69, "RPBE": 0.01}}, "top_above_the_products_eV": {"covered": {"rev-vdW-DF2": 0.99, "r²SCAN+rVV10": 1.05, "optB88-vdW": 0.92, "RPBE": 0.75, "range": "0.30 eV, 32% of their mean size (0.13 eV without RPBE)"}, "clean": {"rev-vdW-DF2": 0.98, "r²SCAN+rVV10": 1.04, "optB88-vdW": 1.01, "RPBE": 1.02}}, "reaction_energy_eV": {"covered": {"rev-vdW-DF2": 0.25, "r²SCAN+rVV10": 0.24, "optB88-vdW": 0.24, "RPBE": 0.4, "range": "0.16 eV, 57% of their mean size (0.01 eV without RPBE)", "signs": "agree"}, "clean": {"rev-vdW-DF2": -0.45, "r²SCAN+rVV10": -0.5, "optB88-vdW": -0.46, "RPBE": -0.48}}, "rise_of_the_top_from_the_clean_face_eV": {"rev-vdW-DF2": 0.46, "r²SCAN+rVV10": 0.46, "optB88-vdW": 0.34, "RPBE": 0.26, "range": "0.20 eV, 53% of their mean size (0.12 eV without RPBE)", "signs": "agree"}, "rates": {"about": "By transition-state theory, at kT/h over the highest in free energy of the top and the two sides, with no tunnelling, diffusion or count of equivalent paths. Where two fragments meet, a constant is per site, and is to be multiplied by both coverages. The adsorbate's atoms vibrate harmonically on a rigid slab, with imaginary modes and those under 50 cm⁻¹ raised to that, which understates the entropy of what is loosely bound. They leave out the layer's own vibrations and the entropy of its arrangements.", "°C": [200, 300, 400], "forward": {"rev-vdW-DF2_zero_point_change_to_the_top_eV": -0.11, "rev-vdW-DF2_prefactor_over_the_top_at_300_°C_per_s": "2.4e+13", "log10_rate_constant_per_s": {"rev-vdW-DF2": [1.2, 3.4, 5.0], "r²SCAN+rVV10": [0.8, 3.1, 4.7], "optB88-vdW": [2.1, 4.2, 5.6], "RPBE": [2.2, 4.2, 5.7], "range": [1.4, 1.1, 1.0], "range_without_RPBE": [1.3, 1.1, 0.9]}}, "backward": {"rev-vdW-DF2_zero_point_change_to_the_top_eV": -0.07, "rev-vdW-DF2_prefactor_over_the_top_at_300_°C_per_s": "4.0e+13", "log10_rate_constant_per_s": {"rev-vdW-DF2": [3.7, 5.5, 6.8], "r²SCAN+rVV10": [3.1, 5.0, 6.3], "optB88-vdW": [4.4, 6.1, 7.3], "RPBE": [6.2, 7.6, 8.5], "range": [3.1, 2.6, 2.2], "range_without_RPBE": [1.3, 1.1, 1.0]}}, "from_the_gas": {"about": "Of an ideal gas that is trapped at every collision, and then either leaves or takes this step, on 15 sites a nm².", "collisions_per_site_and_s_at_10_Pa": [15000.0, 13000.0, 12000.0], "log10_chance_per_collision": {"rev-vdW-DF2": [-1.3, -1.6, -1.8], "r²SCAN+rVV10": [0.0, -0.1, -0.3], "optB88-vdW": [-0.3, -0.7, -1.0], "RPBE": [-6.7, -6.1, -5.6], "range": [6.7, 6.0, 5.3], "range_without_RPBE": [1.3, 1.5, 1.5]}}}, "in_rev-vdW-DF2": {"apart": {"HCHO*": "C to 1 Si; O to 1 Si", "CH2*": "C to 2 Si", "O*": "O to 2 Si"}, "along_the_path": {"before": {"eV_against_the_top_on_the_structures_mesh": -1.26, "parting_C1–O4_Å": 1.44, "bonded": "C to 1 Si; O to 1 Si"}, "top": {"eV_against_the_top_on_the_structures_mesh": 0.0, "parting_C1–O4_Å": 2.58, "bonded": "C to 1 Si; O to 1 Si"}, "after": {"eV_against_the_top_on_the_structures_mesh": -0.09, "parting_C1–O4_Å": 3.53, "bonded": "C to 1 Si; O to 1 Si"}}, "at_the_top": {"bonds_to_the_slab_Å": {"C1–Si(l)": [1.81], "O4–Si(l)": [1.58]}, "own_bonds_Å": {"C1–H2": 1.09, "C1–H3": 1.09}, "bader_charge_e": -1.97, "bader_charges_e": {"C1": -0.8, "H2": 0.09, "H3": 0.09, "O4": -1.34}, "work_function_eV": {"the_layer_alone": 5.13, "with_it": 5.36}, "moment_of_the_cell_μB": 0.54, "wavenumbers_cm-1": "90i 131 145 157 333 604 671 685 802 1319 3047 3146", "structure_Å": "C1 0.00 0.00 4.30; H2 0.14 -0.91 4.89; H3 0.15 0.94 4.84; O4 2.57 0.07 4.21; Si(l) -0.60 -0.05 2.60; Si(l) 3.00 0.00 2.70"}}, "notes": ["The top's structure and vibrations were found without spin. Its single point has spin, which lowers it by 0.02 eV in rev-vdW-DF2."], "run_times": ["a search for a fragment's layers with the learned potential PET-MAD (134 atoms): 4,875 s on 16 vCPUs (AMD EPYC).", "anneals by molecular dynamics, and relaxations with a learned potential, and not DFT (126 atoms): 145 s on one shared H100.", "relaxations with a learned potential, and not DFT (126 atoms): 2 s on one shared H100.", "rev-vdW-DF2 relaxation of a slab in our DFT code, 3 runs (126 atoms): 55 to 90 s each on 16 vCPUs (AMD EPYC, Intel Xeon).", "rev-vdW-DF2 single point on a slab in our DFT code, with a search for lower electronic states, 4 runs (126 to 130 atoms): 33 to 1,332 s each on 16 vCPUs (AMD EPYC, Intel Xeon).", "a search for a fragment's poses with the learned potential PET-MAD (130 atoms): 267 s on 16 vCPUs (AMD EPYC).", "a search for a step's saddles with the learned potential PET-MAD (130 atoms): 1,599 s on 16 vCPUs (AMD EPYC).", "rev-vdW-DF2 search for a saddle and its ends in our DFT code, with the learned potential PET-MAD choosing the steps (130 atoms): 716 s on 16 vCPUs (AMD EPYC).", "r²SCAN+rVV10 single point on a slab in our DFT code, with a search for lower electronic states (126 atoms): 220 s on 16 vCPUs (AMD EPYC).", "optB88-vdW single point on a slab in our DFT code, with a search for lower electronic states (126 atoms): 64 s on 16 vCPUs (AMD EPYC).", "RPBE single point on a slab in our DFT code, with a search for lower electronic states (126 atoms): 60 s on 16 vCPUs (AMD EPYC).", "r²SCAN+rVV10 single point on a slab in our DFT code, with a search for lower electronic states (130 atoms): 348 s on 32 vCPUs (Intel Xeon).", "optB88-vdW single point on a slab in our DFT code, with a search for lower electronic states (130 atoms): 271 s on 32 vCPUs (Intel Xeon).", "RPBE single point on a slab in our DFT code, with a search for lower electronic states (130 atoms): 275 s on 32 vCPUs (Intel Xeon).", "rev-vdW-DF2 force constants of an adsorbate by finite differences in our DFT code (130 atoms): 578 s on 16 vCPUs (AMD EPYC)."]}